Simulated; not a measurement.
{"formula": "Li4NiTiO6", "space_group": "C2", "property": "magnetic ground state among collinear orders", "method": {"name": "r²SCAN+U (U = 2.4 eV on Ni and 1.4 eV on Ti)", "program": "dft", "known_error": "On oxides and halides with a U in our tests, it told rightly whether a magnet has a net moment or is an antiferromagnet in 158 of 184, missed measured ordered moments by 0.3 μB on average, and gave an order to 10 of 11 that really have none. Its competing phases and elements may have used any of our builds. Put on one zero, their energies agreed within 0.13 meV per atom in nine of ten, but about one magnetic run in fifty ended in another state."}, "notes": ["In a compound of low-spin Fe, Co or Ni without moments, the gap in r²SCAN+U can be too wide as well as too narrow."], "structure": {"cell": {"a": 4.947, "b": 8.582, "c": 5.017, "beta": 109.01}, "sites": [["Li", "2a", 0, 0, 0], ["Li", "2a", 0, 0.3233, 0], ["Li", "2a", 0, 0.6369, 0], ["Li", "2b", 0, 0.1572, 0.5], ["Ni", "2b", 0, 0.4901, 0.5], ["Ti", "2b", 0, 0.8232, 0.5], ["O", "4c", 0.2183, 0.6518, 0.7296], ["O", "4c", 0.2393, 0.4809, 0.2759], ["O", "4c", 0.2445, 0.3392, 0.7262]], "relaxed_in": "r²SCAN+U (U = 2.4 eV on Ni and 1.4 eV on Ti)", "starting_structure": "a calculated one from the Open Quantum Materials Database"}, "values": {"magnetic_order": "none", "kind_of_order_is_decided_in_this_method": true, "net_moment_μB_per_formula_unit": 0.0}, "ground_state": {"method": "r²SCAN+U", "program": "dft", "energy_above_hull_meV_per_atom": 16}, "notes_on_the_results": {"notes": ["No moments survive from a start with parallel spins."]}}